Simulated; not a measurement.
{"film": "amorphous Ga–Zn oxide (Ga:Zn = 5:1)", "defect": "one H in an oxygen vacancy", "method": "Plane-wave PAW DFT in VASP 6.6.1, with the potentials In_d, Ga_d_GW, Zn, O and H, at 450 eV, in a periodic amorphous cell of about 72 metal atoms, made self-consistent at the one k-point (¼, ¼, ¼). Each run begins with a rough one in PBEsol, which in a charged cell gives a BRMIX warning, as it starts from neutral atoms. Every run is a single point at a structure that r²SCAN relaxed in our DFT code, in a cell that a learned potential had quenched. A defect's structure is a minimum from a search about one site. It needn't be the lowest there, nor its charge the stable one. The cell has one defect for about 100 O, and a uniform background cancels any charge. Its O are matched to the perfect film's by the least movement, which also names any vacant site, and a distance from the defect is from the nearest of that site and its H. r²SCAN and LAK are meta-GGAs, and HSE06 is a screened hybrid. A quadrupole coupling, as NMR sees it, is C_Q = eQV_zz/h, where V_zz is the largest principal value in size of the electric field gradient at the nucleus, with the atoms at rest and no spin. η is that tensor's asymmetry, from 0 to 1, and near 1 the sign of C_Q means little. Q is 2.85783 for ²H, −25.58 for ¹⁷O, 772 for ¹¹⁵In, 107 for ⁷¹Ga and 122 for ⁶⁷Zn, in mb (Pyykkö, Mol. Phys. 116, 1328, 2018), the last good to 8%. The cores are frozen, so their polarisation is left out. The atoms described are any H, any hydroxyl's O, the nearest metal to any H on metal and, where electrons are trapped, the nearby metal or pair of metals whose spheres gain most s electrons in r²SCAN. Beside an H, those must also match the metals that hold the electrons in our DFT code. If that leaves no O or no metal, the most changed one is added, which is that within 4 Å whose 1s level the defect moves most, up or down. In, Ga and Zn count as bonded to O within 2.65, 2.35 and 2.5 Å, and to H within 2.45, 2.2 and 2.25, and H to O within 1.3.", "film's_making": "The film is modelled by 8 cubic, periodic and stoichiometric cells of 174 atoms, with no surface and no hydrogen of their own. A learned potential cooled each from a melt, at 10 K/ps from 1,900 to 700 K, at no pressure. r²SCAN relaxed the cells to zero pressure, though a cube keeps a shear stress of about 1 GPa, and aged them: it put a vacancy (neutral, and +2) or a proton at each O, or a hydride beside each metal atom, relaxed, undid that and relaxed again, and kept any form that was over 0.04 eV lower with no O–O or metal–metal bond. A wider search can still find lower ones. A sputtered or ALD film isn't made so, and its structure may differ.", "known_errors": "Against PySCF's r²SCAN with all electrons in 11 small molecules, the gradients at In, Ga and Zn were on average 10 to 12% too small with the usual potentials, and 2 to 4% with semicore ones, which free the next s and p shells. With either they were about 4% too small at O, and 3% too large at H. In four cells of amorphous InGaZnO₄, semicore potentials raised In's by 10%, Ga's by 9% and Zn's by 4%. No value here is corrected for that. In five defects' cells with the usual potentials, a cutoff of 600 eV or four k-points moved an element's in r²SCAN by under 1% on average. No larger cell was tried, and no second code has repeated a film.", "lab_check": "Against seven measured couplings of Zn, Ga and O in crystalline oxides and hydroxides, r²SCAN's median miss was 20%, which misses our bar of 15%, LAK's 20% and HSE06's 18%. r²SCAN's were 20 to 26% too small at three Ga, 43% at the one Zn, and up to 17% too large at three O. With semicore potentials, which we tried afterwards, its median miss was 18%. We found none at In or H, or in a film.", "series": "Quadrupole couplings: single H atoms in oxygen vacancies in amorphous Ga–Zn oxide (Ga:Zn = 5:1)", "cell": {"name": "cell 7, site 167", "atoms_with_no_defect": "Ga60 Zn12 O102", "side_Å": 12.86, "film's_density_g/cm³": 5.2}, "charge": "+1", "hydrogen_is": "H on metal", "metals_about_the_vacant_site_in_the_perfect_film": "Ga2Zn", "atoms_within_4_Å_of_the_defect_or_described_below,_by_their_numbers_in_this_cell,_xyz_in_Å": "the vacant site: 0.08 0.21 -0.20; H 173: 0.00 0.00 0.00; Ga 13: -1.54 -0.15 -0.20; Zn 60: 1.32 1.65 0.51; Ga 58: 1.41 -1.77 0.58; O 118: 2.31 -0.13 0.80; O 168: 1.05 2.17 -1.41; O 122: 0.16 -1.75 1.96; O 98: -2.24 1.54 -0.33; O 107: -1.69 -1.26 -1.74; O 87: 1.38 -2.05 -1.21; O 84: 0.16 1.70 2.18; Ga 25: 1.72 0.79 -2.45; O 76: -2.56 -1.01 1.08; O 137: 0.51 -0.43 -3.17; Ga 30: -0.12 -2.15 -2.39; Ga 6: -1.55 -1.43 2.54; Zn 70: -2.00 2.36 -1.99; O 143: 3.33 0.26 -1.82; Ga 38: 1.23 1.07 3.52", "nuclei": [{"nucleus": "²H of atom 173", "is": "an H on metal", "neighbours_(and_how_many_O_each_metal_has)": "Ga at 1.56 Å (3 O), Zn at 2.17 Å (4 O); nearest O at 2.45 and 2.63 Å", "C_Q_MHz": {"r²SCAN": 0.079, "LAK": 0.082, "HSE06": 0.079}, "η": {"r²SCAN": 0.18, "LAK": 0.18, "HSE06": 0.19}}, {"nucleus": "¹⁷O of atom 168", "is": "the most changed O within 4 Å", "neighbours_(and_how_many_O_each_metal_has)": "Ga at 1.85 Å (4 O), Ga at 1.87 Å (4 O), Zn at 2.00 Å (4 O)", "from_the_defect_Å": 2.5, "in_the_perfect_film": "Ga at 1.83 Å (4 O), Ga at 1.84 Å (4 O), Zn at 2.02 Å (5 O)", "moved_from_there_Å": 0.24, "in_the_perfect_film_in_r²SCAN": {"C_Q_MHz": 5.3, "η": 0.57}, "C_Q_MHz": {"r²SCAN": 5.54, "LAK": 5.1, "HSE06": 5.75}, "η": {"r²SCAN": 0.45, "LAK": 0.46, "HSE06": 0.45}}, {"nucleus": "⁷¹Ga of atom 13", "is": "the nearest metal to an H on metal", "neighbours": "O at 1.83, 1.85 and 1.90 Å; H at 1.56 Å; nearest metal Ga at 2.94 Å", "from_the_defect_Å": 1.56, "in_the_perfect_film": "O at 1.80, 1.82, 1.83 and 1.90 Å; nearest metal Ga at 2.86 Å", "moved_from_there_Å": 0.16, "in_the_perfect_film_in_r²SCAN": {"C_Q_MHz": 15.7, "η": 0.34}, "C_Q_MHz": {"r²SCAN": -16.2, "LAK": -16.1, "HSE06": -16.4}, "η": {"r²SCAN": 0.93, "LAK": 0.94, "HSE06": 0.94}}], "other_atoms_within_4_Å": {"columns": "the atom (and its neighbours), its distance from the defect in Å, C_Q in MHz in the perfect film in r²SCAN, the same here in r²SCAN, LAK and HSE06, and η here in r²SCAN", "rows": ["Zn 60 (4 O and 1 H, was 5 O) 2.03 25.4 22.1 22.5 22.1 0.28", "Ga 58 (4 O) 2.33 -11.1 26.1 26.3 26.7 0.76", "O 118 (Ga2Zn) 2.45 5.73 6.51 6.20 6.65 0.20", "O 122 (Ga3) 2.64 6.27 6.25 5.83 6.46 0.57", "O 98 (Ga2Zn) 2.68 5.94 5.68 5.37 5.86 0.55", "O 107 (Ga3) 2.73 5.62 5.79 5.46 5.97 0.22", "O 87 (Ga2Zn) 2.76 6.65 6.79 6.47 6.91 0.37", "O 84 (Ga2Zn) 2.77 -5.28 5.54 5.28 5.67 0.62", "Ga 25 (4 O) 2.84 28.3 24.8 24.9 25.4 0.44", "O 76 (Ga3) 2.95 5.29 5.35 4.98 5.55 0.22", "O 137 (Ga3) 3.06 5.19 5.20 4.78 5.42 0.20", "Ga 30 (5 O) 3.22 10.1 10.1 10.1 10.4 0.70", "Ga 6 (4 O) 3.30 -7.9 -7.0 -6.9 -7.3 0.66", "Zn 70 (4 O) 3.49 44.7 43.7 44.3 44.3 0.72", "O 143 (Ga2Zn) 3.63 -4.65 -4.33 -4.10 -4.48 0.85", "Ga 38 (4 O) 3.88 -22.9 -21.6 -21.6 -22.5 0.42"]}, "run_times": ["r²SCAN ground state, with core levels and field gradients, in VASP, 2 runs (174 atoms): 576 to 826 s each on 16 vCPUs (AMD EPYC, Intel Xeon).", "LAK ground state, with core levels and field gradients, in VASP (174 atoms): 581 s on 16 vCPUs (Intel Xeon).", "HSE06 ground state, with core levels and field gradients, in VASP (174 atoms): 4,448 s on 16 vCPUs (AMD EPYC)."]}